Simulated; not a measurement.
{"formula": "Np2ONS", "space_group": "P3m1", "property": "refractive index and optical absorption", "method": {"name": "r²SCAN by independent particles, moved to HSE06's gap, without excitons, local fields, phonons or spin–orbit coupling", "program": "dft", "known_error": "In our test on PbTe, whose gap spin–orbit coupling nearly closes, this method falsely made it a solar cell of 28% efficiency."}, "notes": ["Spin–orbit coupling, which is left out, splits a partly filled f shell, and may change the gap and this spectrum markedly.", "The onsets share the error of HSE06's gap. We have no test on such magnets, and in our tests on four magnetic dioxides of actinides HSE06 missed the measured gap by 0.3 eV on average.", "Coordinates of k are in the reciprocal axes of the conventional cell.", "The remaining notes are on the crystal's structure and ground state.", "A partly filled 5f shell has several states in r²SCAN, and a calculation can end in one that is up to 0.1 eV per atom above the lowest, with another gap and another ranking of the magnetic orders.", "The ground state's moments on neptunium are the spins alone, without the orbital moments that spin–orbit coupling brings. The real moments on neptunium, and their order, may be quite different, or they may vanish.", "r²SCAN puts the filled 5f levels of neptunium too high and the empty ones too low, so the real gap may be much wider than r²SCAN's.", "The ground state's two gaps alone don't show whether spin–orbit coupling has inverted the bands.", "With spin–orbit coupling a gap in r²SCAN is usually too narrow, unless the bands are inverted, so it needn't be nearer the real one than the gap without.", "r²SCAN can choose the wrong magnetic order, or give one to a crystal that really has none."], "caution": "Some of these results are doubtful; see the notes after them.", "values": {"refractive_index_at_long_wavelengths": 3.46, "electronic_permittivity": 11.9, "refractive_index_at_589_nm": 2.76, "refractive_index_at_589_nm_by_polarisation": {"across c": 3.08, "along c": 2.36}, "birefringence_at_long_wavelengths": 0.242, "birefringence_at_589_nm": 0.717, "abbe_number": null, "onset_of_direct_absorption_at_1_per_μm_eV": 1.25, "onset_above_band_gap_eV": 0.1, "onset_of_direct_absorption_at_10_per_μm_eV": 1.36, "direct_absorption_at_589_nm_per_μm": 38, "efficiency_of_an_ideal_solar_cell_0.5_μm_thick_by_direct_absorption_percent": 29.5}, "structure": {"cell": {"a": 3.894, "c": 6.658}, "sites": [["Np", "1a", 0, 0, 0], ["Np", "1b", "1/3", "2/3", 0.4307], ["O", "1a", 0, 0, 0.343], ["N", "1b", "1/3", "2/3", 0.0849], ["S", "1c", "2/3", "1/3", 0.7095]], "relaxed_in": "r²SCAN", "starting_structure": "a guess, made by putting other elements into another crystal's structure, and relaxing or resizing it with learned potentials"}, "ground_state": {"method": "r²SCAN", "program": "dft", "energy_above_hull_meV_per_atom": 0, "magnetic_order": "ferromagnetic"}, "notes_on_the_results": {"notes": ["Spin–orbit coupling takes much of r²SCAN's gap, so this spectrum, which lacks it, may be far from the real one.", "Every transition is moved up by 0.80 eV, which makes the least direct gap 1.25 eV, as in HSE06. The band gap in HSE06 is 1.15 eV, and without phonons nothing is absorbed between the two.", "The transition across r²SCAN's least direct gap, at a point near k = (0.36, 0.28, 0), is forbidden or nearly so: its Kane energy 2|p|²/m is under 0.01 eV. No transition at that point up to 3.0 eV higher has a mean Kane energy of 1 eV.", "The polarisations' onsets lie close together: their spread, from where one reaches 1 per μm to where all do, is 0.03 eV.", "Up to 8 eV, the mean ε₂, smoothed by 0.1 eV, has peaks of 17 at 1.7 eV, 7.8 at 2.8 eV, 5.3 at 3.5 eV and 7.4 at 5.3 eV.", "Light of 589 nm lies above the direct gap, so the index there is the real part of a complex one, which we haven't tested and which can change fast with the wavelength. The mean index rises by 0.1225 from 656 to 486 nm, for an Abbe number of 14.2, which doesn't count, since the crystal absorbs at or near those wavelengths.", "Sunlight (AM1.5G) offers 42.3 mA/cm² above the band gap of 1.15 eV, of which a film 500 nm thick on a mirror, with no reflection at its front, absorbs 37.4 by direct transitions. With only the radiative loss of a perfect absorber with that gap, a film's efficiency would be 29.5%. That is as uncertain as the absorption near the edge.", "The shift exceeds the gap that it corrects, so the strength of the absorption near the edge is uncertain. Where that absorption is strong, the index is uncertain too, even at long wavelengths. In a magnet one shift for all transitions is crude, and those within an ion's own shell, which colour many such crystals, are missing. With Np, spin–orbit coupling could lower the edge by anything from almost nothing to about 1.2 eV, and no value from this spectrum is corrected for that. If p, d or f levels of Np form a band edge, spin–orbit coupling mixes them, which can brighten a weak or forbidden transition, though not one that parity forbids. r²SCAN misplaces the f levels of Np, so the transitions from or to them are unreliable."]}, "run_times": {"this_property": ["HSE06 single point with band energies, 2 runs (5 atoms, 108 k-points, bands at 5 k-points, spin-polarised): 81 s to 2.1 min each on 16 vCPUs (AMD EPYC).", "PBEsol+U single point, 2 runs (5 atoms, 36 k-points, spin-polarised): 5 to 7 s each on 4 vCPUs (AMD EPYC).", "PBEsol+U search for the lowest filling of the orbitals (5 atoms, 36 k-points, spin-polarised, light settings): 39 s on 4 vCPUs (AMD EPYC).", "r²SCAN single point with independent-particle optics, 2 runs (5 atoms, 576 k-points, spin-polarised): 85 s (1 k-point for the optics, 31 empty bands) and 12 min (43 empty bands, k·p interpolation between the k-points) on 4 vCPUs (AMD EPYC).", "Together these used 1.9 vCPU-hours."]}}